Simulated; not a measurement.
{"formula": "Ti4Pd3Cu4", "space_group": "Immm", "property": "orbital make-up of the electronic states", "method": {"name": "r²SCAN, with Löwdin's projections of the states", "program": "our DFT code", "known_error": "In our tests on 61 crystals, our DFT code and VASP agreed within 0.05 eV on a centre and 1 point on a share nine times in ten, but another choice of orbitals often changes a share by 10 to 60% of itself, and typically moves a centre by 0.1 eV, or by 0.3 for an early metal's d and 0.7 for a metal's p."}, "notes": ["Our DFT code projects the states on free atoms' orbitals, made orthogonal by Löwdin's method, and our own script averages over energy, so counts and shares are approximate.", "A shell's centre is the mean energy of the middle 80% of its filled states, over all its element's atoms, and its marks are the means around their 10% and 90% points. Its count includes its share of the bonds, so a formally empty shell has one too.", "Energies are from the Fermi level, and states are counted down to −12 eV, or −17 for Ti 3d. A shell may have gaps between its marks, so its centre is a mean and needn't be a level. Weight in a distant band can pull a mark far out, and the centre too.", "Densities of states are of both spins, and are converged to about 5%, except beside narrow peaks and in dips. Those at the Fermi level are averaged over about 0.1 eV, so beside a steep edge they take in its tail.", "The rest of the states lies in shells that aren't named, such as most elements' outer s, or in no orbital, as between the atoms. Most metals' empty p shells aren't projected on, so their neighbours' counts and shares take in part of that weight.", "The remaining notes are on the crystal's structure and ground state.", "r²SCAN can give a metal moments that are too large, or that the real one lacks, and can choose the wrong order."], "caution": "The crystal's structure or ground state is in some doubt; see the notes after the results.", "values": {"filled_shells": {"Ti 3d": {"electrons_per_atom": 2.9, "centre_eV": -2.02, "lower_mark_eV": -4.9, "upper_mark_eV": -0.2}, "Pd 4d": {"electrons_per_atom": 9.2, "centre_eV": -3.9, "lower_mark_eV": -5.2, "upper_mark_eV": -2.2}, "Cu 3d": {"electrons_per_atom": 9.7, "centre_eV": -3.38, "lower_mark_eV": -4.6, "upper_mark_eV": -2.4}}, "states_at_the_fermi_level_per_eV_per_atom": 0.63, "mean_states_per_eV_per_atom_in_ranges_from_the_fermi_level": {"−1.5 to 0 eV": 0.6, "−0.3 to 0 eV": 0.66, "0 to 0.3 eV": 0.6, "0 to 1.5 eV": 0.93}, "shares_at_the_fermi_level_percent": {"Ti 3d": 67, "Pd 4d": 11, "Cu 3d": 5, "the rest": 18}, "states_at_the_fermi_level_per_eV_per_atom_of_its_element": {"Ti 3d": 1.15, "Pd 4d": 0.24, "Cu 3d": 0.08}}, "structure": {"cell": {"a": 2.861, "b": 3.588, "c": 30.272}, "sites": [["Ti", "4i", 0, 0, 0.1842], ["Ti", "4i", 0, 0, 0.45], ["Pd", "2a", 0, 0, 0], ["Pd", "4i", 0, 0, 0.3613], ["Cu", "4i", 0, 0, 0.0932], ["Cu", "4i", 0, 0, 0.2697]], "relaxed_in": "r²SCAN", "starting_structure": "a calculated one from the Alexandria database"}, "ground_state": {"method": "r²SCAN", "program": "our DFT code", "energy_above_hull_meV_per_atom": 53, "magnetic_order": "antiferromagnetic", "kind_of_order_is_decided_in_this_method": false}, "notes_on_the_results": {"notes": ["Within 1.5 eV of the Fermi level the density of states, per eV and atom and averaged over about 0.1 eV, is highest (1.36) at +1.25 eV. Within 1.5 eV of the Fermi level it is lowest (0.49) at −1.35 eV.", "The remaining notes are on the crystal's structure and ground state.", "The magnetic order is undecided, since the lowest states are too close to rank with confidence."]}, "run_times": {"this_property": ["Our DFT code, r²SCAN single point with density of states (22 atoms, 360 k-points, 1,242-point k-mesh for the density of states, spin-polarised): 5.6 min on 16 vCPUs (AMD EPYC)."]}}